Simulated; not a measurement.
{"formula": "Tl2PdI2Cl2", "space_group": "Pmm2", "property": "electric field gradients and quadrupole couplings", "method": {"name": "r²SCAN+rVV10", "program": "dft", "known_error": "In our tests on 74 crystals, 83 quadrupole couplings of various elements lay typically 10% from the measured ones, and within 25% four times in five, though small ones can be far off."}, "notes": ["The gradients are for atoms at rest. Vzz is the tensor's principal value of largest size. A coupling is the size of eQVzz/h, for the isotope's tabulated quadrupole moment Q (Stone, IAEA, INDC(NDS)-0833, 2021). A site's number counts its element's sites in the structure's order.", "Spin–orbit coupling is left out, which can move the gradients at and beside Tl and I. In our tests it moved some heavy elements' by next to nothing, and Bi's in Bi₂Se₃ by over half.", "We haven't compared a gradient at Tl1 and Tl2 with measurement, so the known error doesn't cover it.", "The remaining notes are on the crystal's structure and ground state.", "With spin–orbit coupling a gap in r²SCAN+rVV10 is usually too narrow, so it needn't be nearer the real one than the gap without."], "caution": "The crystal's structure or ground state is in some doubt; see the notes after the results.", "values": {"sites": {"Tl1": {"Vzz_1e21_V_per_m2": -3.01, "asymmetry": 0.75}, "Tl2": {"Vzz_1e21_V_per_m2": 2.62, "asymmetry": 0.74}, "Pd": {"Vzz_1e21_V_per_m2": null}, "I": {"Vzz_1e21_V_per_m2": 55.2, "asymmetry": 0.04, "isotope": "127I", "quadrupole_coupling_size_MHz": 919, "highest_NQR_line_MHz": 276}, "Cl": {"Vzz_1e21_V_per_m2": 13.0, "asymmetry": 0.17, "Vzz_axis": "towards a neighbouring Pd", "isotope": "35Cl", "quadrupole_coupling_size_MHz": 25.7, "highest_NQR_line_MHz": 12.9}}}, "structure": {"cell": {"a": 4.273, "b": 7.538, "c": 7.471}, "sites": [["Tl", "1a", 0, 0, 0], ["Tl", "1b", 0, 0.5, 0.4179], ["Pd", "1c", 0.5, 0, 0.4571], ["I", "2h", 0.5, 0.2429, 0.7015], ["Cl", "2h", 0.5, 0.2225, 0.2338]], "relaxed_in": "r²SCAN+rVV10", "starting_structure": "a calculated one from the Open Quantum Materials Database"}, "ground_state": {"method": "r²SCAN+rVV10", "program": "dft", "energy_above_hull_meV_per_atom": 60, "magnetic_order": "none"}, "notes_on_the_results": {"notes": ["In 10²¹ V/m², Vzz comes out as −16.2 (asymmetry 0.00) at Pd. That isn't given as a value, since it's what is left of large parts that cancel, on which our codes have disagreed.", "By Löwdin's projections, Cl's p orbital along the axis of Vzz holds 1.69 electrons, and the two across it 1.86 each on average. These counts move charge from anions to cations, so they compare only between sites with like neighbours, and to about 0.03 electron. In our tests an imbalance of under 0.2 electron followed the gradient poorly.", "The remaining notes are on the crystal's structure and ground state.", "In our tests on compounds of Rh, Ir, Pd, Pt or Au with oxygen or a halogen, so narrow a gap in r²SCAN+rVV10 was typically 45 to 65% narrower than HSE06's, which may itself be too wide."]}, "run_times": {"this_property": ["r²SCAN+rVV10 single point with electric field gradients (7 atoms, 160 k-points): 38 s on 4 vCPUs (Intel Xeon).", "r²SCAN+rVV10 single point (7 atoms, 160 k-points): 42 s on 4 vCPUs (Intel Xeon).", "Together these used 5.3 vCPU-minutes."]}}